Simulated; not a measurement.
{"formula": "Rb2Os3TaO12", "space_group": "R-3m", "property": "refractive index and optical absorption", "method": {"name": "r²SCAN by independent particles, moved to HSE06's gap, without excitons, local fields, phonons or spin–orbit coupling", "program": "dft", "known_error": "In our test on PbTe, whose gap spin–orbit coupling nearly closes, this method falsely made it a solar cell of 28% efficiency."}, "notes": ["Spin–orbit coupling, which is left out, may change the gap and this spectrum.", "The onsets share the error of HSE06's gap. In our one test on a magnet of a 4d or 5d metal HSE06's gap was about 2 eV wider than the measured one, and in 44 magnetic insulators of 3d metals it missed by 0.7 eV on average.", "The remaining notes are on the crystal's structure and ground state.", "The ground state's band edges weren't searched for again with spin–orbit coupling, so its gap with that may be too wide. The ground state's two gaps alone don't show whether spin–orbit coupling has inverted the bands.", "With spin–orbit coupling a gap in r²SCAN is usually too narrow, unless the bands are inverted, so it needn't be nearer the real one than the gap without.", "The magnetic orders were compared without spin–orbit coupling, which is strong on Os, and can change which is lowest.", "r²SCAN can choose the wrong magnetic order, or give one to a crystal that really has none."], "caution": "Some of these results are doubtful; see the notes after them.", "structure": {"cell": {"a": 7.167, "c": 17.94}, "sites": [["Rb", "6c", 0, 0, 0.3778], ["Os", "9d", 0.5, 0, 0.5], ["Ta", "3a", 0, 0, 0], ["O", "18h", 0.1277, 0.8723, 0.1842], ["O", "18h", 0.1304, 0.8696, 0.9372]], "relaxed_in": "r²SCAN", "starting_structure": "a calculated one from the Alexandria database"}, "values": {"refractive_index_at_long_wavelengths": 3.6, "electronic_permittivity": 12.9, "refractive_index_at_589_nm": 2.46, "refractive_index_at_589_nm_by_polarisation": {"across c": 2.71, "along c": 2.3}, "birefringence_at_long_wavelengths": 1.298, "birefringence_at_589_nm": 0.88, "abbe_number": null, "onset_of_direct_absorption_at_1_per_μm_eV": 0.98, "onset_above_band_gap_eV": 0.01, "onset_of_direct_absorption_at_10_per_μm_eV": 1.01, "direct_absorption_at_589_nm_per_μm": 51, "efficiency_of_an_ideal_solar_cell_0.5_μm_thick_by_direct_absorption_percent": 31.0}, "ground_state": {"method": "r²SCAN", "program": "dft", "energy_above_hull_meV_per_atom": 18, "magnetic_order": "antiferromagnetic"}, "notes_on_the_results": {"notes": ["Spin–orbit coupling takes much of r²SCAN's gap, so this spectrum, which lacks it, may be far from the real one.", "Every transition is moved up by 0.79 eV, which makes the least direct gap 0.98 eV, as in HSE06. That is also its band gap, to within 0.02 eV.", "The transition across r²SCAN's least direct gap is weak: its Kane energy 2|p|²/m is 0.03 eV, as a mean over polarisations (0.04 across c and 0.00 along c). The first transition at that point whose mean Kane energy is 1 eV or more lies 3.04 eV higher. But absorption is strong just above that gap, so the transition across the least direct gap doesn't describe the edge.", "The polarisations' onsets lie close together: their spread, from where one reaches 1 per μm to where all do, is 0.01 eV.", "Up to 8 eV, the mean ε₂, smoothed by 0.1 eV, has 5 peaks, of which the lowest in energy and the most prominent are 17 at 1.2 eV, 17 at 1.5 eV, 12 at 2.0 eV and 7.2 at 4.1 eV.", "Light of 589 nm lies above the direct gap, so the index there is the real part of a complex one, which we haven't tested and which can change fast with the wavelength. The mean index doesn't rise from 656 nm to 486, where it is 3.35 and 1.54, so it has no Abbe number.", "Sunlight (AM1.5G) offers 49.9 mA/cm² above the band gap of 0.97 eV, of which a film 500 nm thick on a mirror, with no reflection at its front, absorbs 49.3. With only the radiative loss of a perfect absorber with that gap, a film's efficiency would be 31.0%. That is as uncertain as the absorption near the edge.", "The shift exceeds the gap that it corrects, so the strength of the absorption near the edge is uncertain. Where that absorption is strong, the index is uncertain too, even at long wavelengths. In a magnet one shift for all transitions is crude, and those within an ion's own shell, which colour many such crystals, are missing. Its magnetic order, with its orbitals, has less symmetry than the given structure, and so adds to any difference between polarisations. Domains, or warmth, would average that part out. If p, d or f levels of Os form a band edge, spin–orbit coupling mixes them, which can brighten a weak or forbidden transition, though not one that parity forbids.", "The order of its spins splits polarisations that the given structure makes alike, so the spread of the onsets is unsure, and the birefringence may owe something to that order.", "HSE06 can hold up moments and open a false gap in a compound of a 4d or 5d metal that is really a metal, as many ruthenates and molybdates are.", "The remaining notes are on the crystal's structure and ground state.", "In its magnetic order, a distortion strains the crystal by up to 0.4% and shifts atoms by up to 0.09 Å, which is averaged out in the structure that is given.", "Without a U, the gap in r²SCAN of a compound with moments on an open d shell can be several times too narrow."]}, "run_times": {"this_property": ["HSE06 single point with band energies, 3 runs (36 atoms, 15 k-points, spin-polarised): from 1.8 min (bands at 5 k-points) to 2.6 min (bands at 8 k-points) on 16 vCPUs (AMD EPYC), summing to 6.9 min.", "PBEsol+U single point, 6 runs (36 atoms, 4 k-points, spin-polarised): 12 to 21 s each on 4 vCPUs, summing to 1.7 min.", "PBEsol+U search for the lowest filling of the orbitals (36 atoms, 4 k-points, spin-polarised, light settings): 1.9 min on 4 vCPUs (AMD EPYC).", "r²SCAN single point with independent-particle optics (36 atoms, 256 k-points, 303 bands, k·p interpolation between the k-points, spin-polarised): 14 min on 16 vCPUs (Intel Xeon).", "r²SCAN single point with independent-particle optics (36 atoms, 256 k-points, 1 k-point for the optics, 82 empty bands, spin-polarised): 6.8 min on 16 vCPUs (Intel Xeon).", "Together these used 7.5 vCPU-hours."]}}